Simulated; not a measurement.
{"material": "monolayer BiOI on TiTe₂", "family": "contacts to monolayer semiconductors", "design": {"channel": "BiOI", "contact": "TiTe2", "face": null}, "system": "monolayer BiOI on TiTe₂", "channel": "BiOI", "contact": "TiTe₂", "contact_structure": "1T", "contact_face": "(0001)", "method": "One unstrained sheet on a slab of the contact, relaxed in r²SCAN+rVV10 by our DFT code, with 0.1 eV of Gaussian smearing, from a structure that the learned potential PET-MAD had chosen and relaxed. The Fermi level and the electrostatic potential are from r²SCAN+rVV10 single points in our DFT code. The work of separation is from r²SCAN+rVV10 single points on the whole and its two parts, in our DFT code. The free sheet's HSE06 band edges, from our DFT code, with spin–orbit shifts from HSE06 runs with and without the coupling in our DFT code, are placed by the electrostatic potential at the sheet's innermost atoms. The values are the cells' weighted mean. The check against measurements used spin–orbit shifts from r²SCAN+rVV10 in VASP, and wasn't repeated with the shifts that are used here.", "check_against_measurements": {"summary": "Against published spectra of 18 monolayers on clean conductors (such as those of Bruix et al.), hole barriers were 0.20 eV off (root mean square, and 0.64 at worst), and the change from one channel to another 0.13 eV off, while three monolayer transistors' electron barriers (Xing et al. and Liu et al.) were 0.16 to 0.63 eV under the calculated ones. The change from one contact to another is much less sure: in those spectra it was 0.23 eV off, no better than predicting no change (0.20), and in devices, mostly of thicker flakes that were calculated as one sheet, it was 0.34 eV off against 0.42, a gain that rests on one laboratory's series, with only 5 of 14 large calculated changes measured at half their size or more. One more measured contact gave no result, as its relaxation didn't settle. A later comparison, with one spectrum each of MoSSe, WSSe, PtTe₂, phosphorene, arsenene and PbI₂ (such as that of Sakano et al.), was worse: their hole barriers were 0.38 eV off (0.73 for phosphorene), and a change of channel 0.41 eV, against 0.73 for predicting none. Beyond those, only the dichalcogenides of Mo and W, PtSe₂, InSe and GaSe were compared. The other properties, the metallic compounds and most of the other contacts weren't.", "properties": {"electron barrier": {"bar": "missed, with an error of 0.23 eV in a change of contact in spectra, against 0.20 for predicting no change, though it met the bar in devices and, over all the spectra, for a change of channel", "least_change_taken_as_resolved": "0.45 eV"}, "hole barrier": {"bar": "missed, with an error of 0.23 eV in a change of contact in spectra, against 0.20 for predicting no change, though it met the bar in devices and, over all the spectra, for a change of channel", "least_change_taken_as_resolved": "0.45 eV"}}, "failed": {"a barrier's change between two contacts, against spectra": "an error in a change of 0.23 eV, against a bar of 0.40 and 0.20 for predicting no change, though it beat that against devices"}}, "limits": "This is an ideal, clean and static contact to an undoped sheet, unlike a metal that is evaporated straight onto one. The free sheet's edges are moved rigidly, which leaves out the contact's screening of the gap and the mixing of their states. Barriers read from transistors can be far lower. Only pure Fe, Co and Ni have spin, and no charge density wave is looked for, though a contact's free top layer can relax into one. The sheet can shift one thin slab's work function by up to about 0.3 eV.", "definitions": "The electron barrier is the sheet's conduction edge less the Fermi level, and the hole barrier the Fermi level less its valence edge. The spacing is between the two facing planes of atoms. The work of separation parts the two without letting either relax.", "free_sheet": {"structure": "matlockite type", "lattice_A": [3.984, 3.984], "ionisation_energy_eV": 6.767, "electron_affinity_eV": 4.824}, "values": {"electron_barrier_eV": 0.118, "hole_barrier_eV": 1.825, "work_function_of_slab_underside_eV": 5.073, "vacuum_level_change_on_adding_sheet_eV": -0.099, "rigid_work_of_separation_J_per_m2": 0.219, "spacing_between_outer_planes_A": 3.724}, "cells": [{"contact_thickness": "2 layers", "contact_strains": [0.0317, -0.0072], "area_A2": 190.51, "weight": 1, "values": {"electron_barrier_eV": 0.118, "hole_barrier_eV": 1.825, "work_function_of_slab_underside_eV": 5.073, "vacuum_level_change_on_adding_sheet_eV": -0.099, "rigid_work_of_separation_J_per_m2": 0.219, "spacing_between_outer_planes_A": 3.724}, "largest_force_eV_per_A": 0.03, "structure_from_learned_potential": {"cell_A": [[7.969, 7.969, 0.0], [-15.938, 7.969, 0.0], [0.0, 0.0, 33.874]], "symbols": ["Bi", "I", "Bi", "O", "O", "I", "Bi", "I", "Bi", "O", "O", "I", "Bi", "I", "Bi", "O", "O", "I", "Bi", "I", "Bi", "O", "O", "I", "Bi", "I", "Bi", "O", "O", "I", "Bi", "I", "Bi", "O", "O", "I", "Bi", "I", "Bi", "O", "O", "I", "Bi", "I", "Bi", "O", "O", "I", "Bi", "I", "Bi", "O", "O", "I", "Bi", "I", "Bi", "O", "O", "I", "Bi", "I", "Bi", "O", "O", "I", "Bi", "I", "Bi", "O", "O", "I", "Te", "Te", "Te", "Te", "Te", "Te", "Te", "Te", "Te", "Te", "Te", "Te", "Te", "Te", "Te", "Ti", "Ti", "Ti", "Ti", "Ti", "Ti", "Ti", "Ti", "Ti", "Ti", "Ti", "Ti", "Ti", "Ti", "Ti", "Te", "Te", "Te", "Te", "Te", "Te", "Te", "Te", "Te", "Te", "Te", "Te", "Te", "Te", "Te", "Te", "Te", "Te", "Te", "Te", "Te", "Te", "Te", "Te", "Te", "Te", "Te", "Te", "Te", "Te", "Ti", "Ti", "Ti", "Ti", "Ti", "Ti", "Ti", "Ti", "Ti", "Ti", "Ti", "Ti", "Ti", "Ti", "Ti", "Te", "Te", "Te", "Te", "Te", "Te", "Te", "Te", "Te", "Te", "Te", "Te", "Te", "Te", "Te"], "positions_A": [[-12.662, 16.552, 25.007], [-10.671, 18.54, 26.87], [-10.675, 18.542, 22.565], [-12.664, 18.541, 23.787], [-10.673, 16.551, 23.774], [-12.691, 16.55, 20.69], [-8.678, 12.569, 24.987], [-6.689, 14.558, 26.855], [-6.69, 14.558, 22.54], [-8.679, 14.558, 23.762], [-6.688, 12.57, 23.755], [-8.679, 12.571, 20.654], [-8.676, 16.55, 24.995], [-6.684, 18.537, 26.863], [-6.691, 18.547, 22.55], [-8.678, 18.544, 23.775], [-6.688, 16.553, 23.76], [-8.715, 16.589, 20.675], [-8.677, 20.537, 25.007], [-6.685, 22.523, 26.874], [-6.692, 22.53, 22.559], [-8.677, 22.529, 23.785], [-6.684, 20.533, 23.774], [-8.674, 20.573, 20.692], [-4.693, 12.568, 24.99], [-2.71, 14.564, 26.857], [-2.706, 14.556, 22.543], [-4.698, 14.559, 23.756], [-2.706, 12.572, 23.766], [-4.693, 12.576, 20.646], [-4.693, 16.552, 24.987], [-2.702, 18.54, 26.855], [-2.71, 18.547, 22.54], [-4.692, 18.543, 23.76], [-2.704, 16.551, 23.757], [-4.701, 16.563, 20.654], [-4.694, 20.538, 24.997], [-2.699, 22.521, 26.863], [-2.711, 22.528, 22.55], [-4.69, 22.525, 23.776], [-2.703, 20.532, 23.759], [-4.693, 20.544, 20.654], [-0.71, 8.585, 25.011], [1.277, 10.576, 26.874], [1.276, 10.57, 22.565], [-0.713, 10.573, 23.781], [1.28, 8.581, 23.785], [-0.697, 8.582, 20.683], [-0.711, 12.57, 25.001], [1.274, 14.564, 26.865], [1.279, 14.557, 22.558], [-0.712, 14.557, 23.766], [1.278, 12.569, 23.781], [-0.706, 12.533, 20.677], [-0.712, 16.555, 24.989], [1.275, 18.548, 26.857], [1.28, 18.543, 22.543], [-0.708, 18.543, 23.757], [1.283, 16.553, 23.765], [-0.677, 16.522, 20.667], [3.275, 12.569, 25.007], [5.262, 14.561, 26.874], [5.267, 14.56, 22.566], [3.274, 14.562, 23.781], [5.268, 12.569, 23.785], [3.278, 12.563, 20.718], [3.274, 16.555, 25.0], [5.257, 18.55, 26.868], [5.267, 18.54, 22.552], [3.272, 18.546, 23.766], [5.268, 16.555, 23.78], [3.318, 16.554, 20.678], [0.082, -0.072, 16.994], [2.718, 2.592, 17.031], [-1.006, 3.635, 16.991], [-4.714, 4.724, 16.954], [-8.426, 5.81, 17.0], [-12.149, 6.846, 17.025], [5.381, 5.261, 17.034], [1.652, 6.32, 17.067], [-2.082, 7.365, 17.042], [-5.803, 8.436, 16.991], [-9.505, 9.515, 17.001], [4.34, 8.984, 16.999], [0.607, 10.056, 17.05], [-3.126, 11.098, 17.057], [-6.842, 12.157, 17.023], [0.597, 2.069, 15.322], [3.233, 4.74, 15.366], [-0.476, 5.796, 15.36], [-4.202, 6.871, 15.308], [-7.936, 7.938, 15.297], [-11.642, 8.985, 15.332], [5.903, 7.379, 15.328], [2.177, 8.449, 15.366], [-1.534, 9.506, 15.381], [-5.253, 10.576, 15.346], [-8.984, 11.65, 15.331], [-3.132, 3.135, 15.287], [-6.866, 4.204, 15.316], [-10.568, 5.254, 15.353], [-6.304, 14.278, 15.331], [-1.542, 1.548, 13.617], [1.105, 4.232, 13.651], [-2.601, 5.293, 13.626], [-6.343, 6.347, 13.617], [-10.073, 7.401, 13.631], [-13.767, 8.462, 13.628], [3.744, 6.874, 13.655], [0.035, 7.944, 13.667], [-3.666, 9.017, 13.644], [-7.396, 10.082, 13.63], [-11.132, 11.14, 13.648], [2.681, 10.577, 13.63], [-1.038, 11.643, 13.647], [-4.732, 12.711, 13.638], [-8.455, 13.779, 13.63], [0.0, 0.0, 10.388], [2.656, 2.656, 10.388], [-1.062, 3.719, 10.388], [-4.781, 4.781, 10.388], [-8.5, 5.844, 10.388], [-12.219, 6.906, 10.388], [5.313, 5.313, 10.388], [1.594, 6.375, 10.388], [-2.125, 7.438, 10.388], [-5.844, 8.5, 10.388], [-9.563, 9.563, 10.388], [4.25, 9.031, 10.388], [0.531, 10.094, 10.388], [-3.188, 11.156, 10.388], [-6.906, 12.219, 10.388], [0.531, 2.125, 8.696], [3.188, 4.781, 8.696], [-0.531, 5.844, 8.696], [-4.25, 6.906, 8.696], [-7.969, 7.969, 8.696], [-11.688, 9.031, 8.696], [5.844, 7.438, 8.696], [2.125, 8.5, 8.696], [-1.594, 9.563, 8.696], [-5.313, 10.625, 8.696], [-9.031, 11.688, 8.696], [-3.188, 3.188, 8.696], [-6.906, 4.25, 8.696], [-10.625, 5.313, 8.696], [-6.375, 14.344, 8.696], [-1.594, 1.594, 7.0], [1.062, 4.25, 7.0], [-2.656, 5.313, 7.0], [-6.375, 6.375, 7.0], [-10.094, 7.438, 7.0], [-13.813, 8.5, 7.0], [3.719, 6.906, 7.0], [0.0, 7.969, 7.0], [-3.719, 9.031, 7.0], [-7.438, 10.094, 7.0], [-11.156, 11.156, 7.0], [2.656, 10.625, 7.0], [-1.062, 11.688, 7.0], [-4.781, 12.75, 7.0], [-8.5, 13.813, 7.0]]}, "structure_after_dft": {"cell_A": [[7.969, 7.969, 0.0], [-15.938, 7.969, 0.0], [0.0, 0.0, 33.874]], "symbols": ["Bi", "I", "Bi", "O", "O", "I", "Bi", "I", "Bi", "O", "O", "I", "Bi", "I", "Bi", "O", "O", "I", "Bi", "I", "Bi", "O", "O", "I", "Bi", "I", "Bi", "O", "O", "I", "Bi", "I", "Bi", "O", "O", "I", "Bi", "I", "Bi", "O", "O", "I", "Bi", "I", "Bi", "O", "O", "I", "Bi", "I", "Bi", "O", "O", "I", "Bi", "I", "Bi", "O", "O", "I", "Bi", "I", "Bi", "O", "O", "I", "Bi", "I", "Bi", "O", "O", "I", "Te", "Te", "Te", "Te", "Te", "Te", "Te", "Te", "Te", "Te", "Te", "Te", "Te", "Te", "Te", "Ti", "Ti", "Ti", "Ti", "Ti", "Ti", "Ti", "Ti", "Ti", "Ti", "Ti", "Ti", "Ti", "Ti", "Ti", "Te", "Te", "Te", "Te", "Te", "Te", "Te", "Te", "Te", "Te", "Te", "Te", "Te", "Te", "Te", "Te", "Te", "Te", "Te", "Te", "Te", "Te", "Te", "Te", "Te", "Te", "Te", "Te", "Te", "Te", "Ti", "Ti", "Ti", "Ti", "Ti", "Ti", "Ti", "Ti", "Ti", "Ti", "Ti", "Ti", "Ti", "Ti", "Ti", "Te", "Te", "Te", "Te", "Te", "Te", "Te", "Te", "Te", "Te", "Te", "Te", "Te", "Te", "Te"], "positions_A": [[-12.663, 16.549, 25.016], [-10.666, 18.536, 26.866], [-10.675, 18.543, 22.579], [-12.665, 18.539, 23.804], [-10.676, 16.548, 23.787], [-12.694, 16.548, 20.727], [-8.68, 12.566, 24.985], [-6.688, 14.557, 26.842], [-6.686, 14.556, 22.543], [-8.68, 14.558, 23.767], [-6.688, 12.568, 23.761], [-8.684, 12.567, 20.683], [-8.676, 16.545, 24.996], [-6.68, 18.533, 26.852], [-6.69, 18.549, 22.556], [-8.679, 18.545, 23.787], [-6.688, 16.551, 23.767], [-8.712, 16.583, 20.71], [-8.679, 20.532, 25.016], [-6.681, 22.519, 26.869], [-6.693, 22.532, 22.571], [-8.679, 22.53, 23.803], [-6.686, 20.531, 23.788], [-8.68, 20.566, 20.731], [-4.696, 12.566, 24.992], [-2.711, 14.566, 26.847], [-2.702, 14.552, 22.549], [-4.699, 14.558, 23.761], [-2.706, 12.57, 23.778], [-4.696, 12.567, 20.68], [-4.696, 16.549, 24.985], [-2.701, 18.539, 26.842], [-2.708, 18.547, 22.543], [-4.692, 18.543, 23.766], [-2.704, 16.549, 23.763], [-4.7, 16.557, 20.683], [-4.696, 20.534, 25.0], [-2.694, 22.518, 26.852], [-2.711, 22.529, 22.556], [-4.692, 22.525, 23.787], [-2.704, 20.531, 23.766], [-4.7, 20.541, 20.691], [-0.713, 8.582, 25.024], [1.279, 10.576, 26.872], [1.277, 10.568, 22.581], [-0.715, 10.571, 23.798], [1.278, 8.58, 23.803], [-0.706, 8.58, 20.718], [-0.714, 12.569, 25.01], [1.272, 14.566, 26.86], [1.282, 14.555, 22.572], [-0.714, 14.555, 23.778], [1.277, 12.566, 23.8], [-0.709, 12.533, 20.716], [-0.717, 16.555, 24.99], [1.273, 18.549, 26.847], [1.285, 18.541, 22.549], [-0.71, 18.542, 23.763], [1.283, 16.551, 23.778], [-0.682, 16.519, 20.701], [3.272, 12.566, 25.019], [5.262, 14.559, 26.872], [5.27, 14.561, 22.582], [3.272, 14.56, 23.8], [5.267, 12.566, 23.804], [3.275, 12.559, 20.758], [3.269, 16.553, 25.009], [5.255, 18.552, 26.863], [5.271, 18.537, 22.564], [3.269, 18.544, 23.778], [5.268, 16.553, 23.799], [3.307, 16.545, 20.72], [0.08, -0.077, 16.965], [2.71, 2.592, 16.998], [-1.007, 3.634, 16.964], [-4.714, 4.72, 16.936], [-8.428, 5.804, 16.972], [-12.149, 6.842, 16.992], [5.376, 5.26, 16.998], [1.651, 6.318, 17.026], [-2.08, 7.363, 17.008], [-5.802, 8.432, 16.966], [-9.511, 9.515, 16.974], [4.337, 8.98, 16.97], [0.607, 10.05, 17.014], [-3.123, 11.092, 17.019], [-6.842, 12.152, 16.991], [0.588, 2.069, 15.288], [3.232, 4.736, 15.32], [-0.481, 5.794, 15.319], [-4.205, 6.865, 15.281], [-7.933, 7.933, 15.272], [-11.645, 8.985, 15.299], [5.9, 7.383, 15.291], [2.177, 8.451, 15.324], [-1.537, 9.508, 15.336], [-5.257, 10.574, 15.31], [-8.984, 11.647, 15.297], [-3.135, 3.137, 15.261], [-6.862, 4.205, 15.287], [-10.571, 5.258, 15.313], [-6.312, 14.282, 15.296], [-1.551, 1.552, 13.608], [1.099, 4.227, 13.636], [-2.611, 5.291, 13.616], [-6.347, 6.347, 13.61], [-10.074, 7.402, 13.622], [-13.773, 8.462, 13.619], [3.743, 6.874, 13.639], [0.034, 7.94, 13.653], [-3.672, 9.011, 13.635], [-7.401, 10.076, 13.621], [-11.133, 11.134, 13.634], [2.679, 10.582, 13.619], [-1.037, 11.644, 13.637], [-4.736, 12.71, 13.629], [-8.46, 13.778, 13.62], [0.0, 0.0, 10.379], [2.656, 2.656, 10.379], [-1.062, 3.719, 10.379], [-4.781, 4.781, 10.379], [-8.5, 5.844, 10.379], [-12.219, 6.906, 10.379], [5.313, 5.313, 10.379], [1.594, 6.375, 10.379], [-2.125, 7.438, 10.379], [-5.844, 8.5, 10.379], [-9.563, 9.563, 10.379], [4.25, 9.031, 10.379], [0.531, 10.094, 10.379], [-3.188, 11.156, 10.379], [-6.906, 12.219, 10.379], [0.531, 2.125, 8.707], [3.188, 4.781, 8.707], [-0.531, 5.844, 8.707], [-4.25, 6.906, 8.707], [-7.969, 7.969, 8.707], [-11.688, 9.031, 8.707], [5.844, 7.438, 8.707], [2.125, 8.5, 8.707], [-1.594, 9.563, 8.707], [-5.313, 10.625, 8.707], [-9.031, 11.688, 8.707], [-3.188, 3.188, 8.707], [-6.906, 4.25, 8.707], [-10.625, 5.313, 8.707], [-6.375, 14.344, 8.707], [-1.594, 1.594, 7.016], [1.062, 4.25, 7.016], [-2.656, 5.313, 7.016], [-6.375, 6.375, 7.016], [-10.094, 7.438, 7.016], [-13.813, 8.5, 7.016], [3.719, 6.906, 7.016], [0.0, 7.969, 7.016], [-3.719, 9.031, 7.016], [-7.438, 10.094, 7.016], [-11.156, 11.156, 7.016], [2.656, 10.625, 7.016], [-1.062, 11.688, 7.016], [-4.781, 12.75, 7.016], [-8.5, 13.813, 7.016]]}}], "run_times": ["starting structure from the learned potential PET-MAD (162 atoms): 46 s on 16 vCPUs (Intel Xeon).", "r²SCAN+rVV10 relaxation in our DFT code (162 atoms): 1,337 s on 60 vCPUs (AMD EPYC).", "r²SCAN+rVV10 single point in our DFT code (162 atoms): 294 s on 60 vCPUs (AMD EPYC).", "r²SCAN+rVV10 single points on the whole and its two parts in our DFT code (162 atoms): 329 s on 60 vCPUs (AMD EPYC).", "HSE06 run on the free sheet of BiOI for its spin–orbit shifts, without the coupling, started from r²SCAN, in our DFT code (6 atoms): 30 s on 16 vCPUs (Intel Xeon).", "HSE06 run on the free sheet of BiOI for its spin–orbit shifts, with the coupling, started from r²SCAN, in our DFT code (6 atoms): 369 s on 16 vCPUs (Intel Xeon)."]}